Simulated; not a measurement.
{"formula": "Sr2MoO5", "space_group": "C2/m", "property": "lattice thermal conductivity", "of": {"temperature_K": 300}, "method": {"name": "harmonic phonons by finite displacements in r²SCAN", "program": "Our DFT code for the forces and phonopy 4.13 for the interpolation, with our own scripts for the force constants and sums", "known_error": "In our tests of r²SCAN, 11 of 136 crystals with a measured structure had an imaginary mode, and in 7 crystals whose lowest mode was at 20i to 73i cm⁻¹, VASP's lay within 9 cm⁻¹ of it."}, "notes": ["Wavevectors q are in the reciprocal axes of the conventional cell.", "The remaining notes are on the crystal's structure and ground state.", "The gap in r²SCAN is typically 20 to 30% too narrow, by our tests."], "structure": {"cell": {"a": 12.804, "b": 6.068, "c": 7.464, "beta": 108.53}, "sites": [["Sr", "4i", 0.015, 0, 0.7727], ["Sr", "4i", 0.3548, 0, 0.9029], ["Mo", "4i", 0.3154, 0, 0.3677], ["O", "4g", 0, 0.2458, 0], ["O", "4i", 0.1859, 0, 0.4019], ["O", "4i", 0.4146, 0, 0.5932], ["O", "8j", 0.1757, 0.2664, 0.7727]], "relaxed_in": "r²SCAN", "starting_structure": "a calculated one from the Open Quantum Materials Database"}, "values": {"conductivity_W_per_m_K": null}, "ground_state": {"method": "r²SCAN", "program": "our DFT code", "energy_above_hull_meV_per_atom": 93, "magnetic_order": "none"}, "notes_on_the_results": {"notes": ["No conductivity was calculated, since the Boltzmann equation needs every phonon to be real.", "There are imaginary modes at 2 of the 6 wavevectors that were calculated. The lowest calculated mode is 26i cm⁻¹ at the zone-boundary point q = (1, 0, 0). It has 43% of its kinetic energy on O, 36% on Mo and 21% on Sr, and moves the atoms mostly along b. O moves furthest. So the crystal would distort at 0 K, unless zero-point motion prevents it. Heat can make such a structure stable, which harmonic phonons can't show."]}, "run_times": {"this_property": ["Our DFT code, r²SCAN single point (16 atoms, 96 k-points): 18 s on 4 vCPUs (AMD EPYC).", "Our DFT code, r²SCAN single point, 124 runs: from 8 s (16 atoms, 96 k-points) to 39 s (32 atoms, 48 k-points) on 16 vCPUs (AMD EPYC), summing to 44 min.", "Our DFT code, r²SCAN DFPT permittivity and Born charges with their ground state (16 atoms, 60 k-points, further k-points of its own for the field's response): 15 s on 16 vCPUs (AMD EPYC).", "phonopy, phonon spectrum and thermal properties from given force constants (16 atoms): 6 s on 4 vCPUs (AMD EPYC).", "phonopy, phonon density of states from given force constants (16 atoms): 3 s on 4 vCPUs (AMD EPYC).", "Together these used 12 vCPU-hours."]}}